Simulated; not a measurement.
{"formula": "SrAl2Ge2O8", "space_group": "P-3", "property": "Seebeck coefficient against doping and temperature", "of": {"carriers": "holes"}, "method": {"name": "Boltzmann equation at a constant relaxation time, on HSE06's bands with spin–orbit coupling, as our own script fitted them to its levels and r²SCAN's", "program": "The DFT code and BoltzTraP2 26.3.1", "known_error": "In our only tests with gaps over 1 eV in r²SCAN, on three oxides and TiCoSb, whose gaps reach 2.2 eV, it fell short of all 14 measured coefficients, typically by a third."}, "notes": ["BoltzTraP2 interpolated the bands from 110 k-points that symmetry leaves distinct, and misses further points near the edges by about 1 meV.", "Each mass is that of one parabolic band with as many holes and the same conductivity or Seebeck coefficient.", "While one sign of carrier conducts, the coefficient depends on how the relaxation time changes with energy, and not on its length. The second set of values has scattering in proportion to the density of states, which in doped crystals missed measurements by more, nearly always falling short, and sometimes had the wrong sign.", "Doping only moves the Fermi level in the static crystal's bands, which is crude at 10²¹ per cm³. Phonon drag and polarons are left out, and whether the crystal can be so doped or so heated isn't calculated.", "The remaining notes are on the crystal's structure and ground state.", "The gap in r²SCAN is typically 20 to 30% too narrow, by our tests."], "caution": "Some of these results are doubtful; see the notes after them.", "values": {"net_doping_per_cm3": [1e+18, 1e+19, 1e+20, 1e+21], "seebeck_coefficient_microvolt_per_K": {"300 K": [764, 565, 367, 165], "600 K": [812, 614, 415, 216], "900 K": [866, 668, 470, 274]}, "seebeck_coefficient_with_scattering_by_density_of_states_microvolt_per_K": {"300 K": [747, 548, 350, 150], "600 K": [808, 610, 412, 215], "900 K": [860, 662, 464, 269]}, "seebeck_coefficient_by_axis_microvolt_per_K": {"a": {"300 K": [760, 562, 363, 160], "600 K": [798, 599, 400, 199], "900 K": [829, 630, 432, 233]}, "c": {"300 K": [918, 721, 522, 317], "600 K": [980, 782, 583, 382], "900 K": [1037, 838, 640, 440]}}, "conductivity_over_relaxation_time_1e18_per_ohm_m_s": {"300 K": [0.0028, 0.028, 0.27, 2.5], "600 K": [0.0017, 0.017, 0.17, 1.5], "900 K": [0.0013, 0.013, 0.13, 1.2]}, "conductivity_over_relaxation_time_by_axis_1e18_per_ohm_m_s": {"a": {"300 K": [0.0041, 0.041, 0.4, 3.6], "600 K": [0.0023, 0.023, 0.23, 2.1], "900 K": [0.0016, 0.016, 0.16, 1.5]}, "c": {"300 K": [0.00019, 0.0019, 0.019, 0.23], "600 K": [0.0004, 0.004, 0.04, 0.43], "900 K": [0.00071, 0.0071, 0.071, 0.75]}}, "fermi_level_below_the_valence_band_top_eV": {"300 K": [-0.19, -0.13, -0.07, 0.0], "600 K": [-0.42, -0.3, -0.18, -0.05], "900 K": [-0.66, -0.48, -0.3, -0.11]}, "conductivity_mass_in_electron_masses": {"300 K": [10, 10, 10, 11], "600 K": [17, 17, 17, 18], "900 K": [21, 21, 21, 23]}, "seebeck_mass_in_electron_masses": {"300 K": [8.1, 8.1, 8.0, 7.0], "600 K": [5.9, 5.9, 5.8, 5.5], "900 K": [6.0, 6.0, 6.0, 6.0]}, "highest_power_factor_over_relaxation_time_1e10_W_per_m_K2_s": {"300 K": 7.0, "600 K": 7.2, "900 K": 9.4}, "doping_at_that_power_factor_per_cm3": {"300 K": 7e+20, "600 K": 1e+21, "900 K": 1e+21}, "seebeck_coefficient_at_that_power_factor_microvolt_per_K": {"300 K": 192, "600 K": 216, "900 K": 274}, "gap_of_these_bands_eV": 5.73}, "structure": {"cell": {"a": 5.314, "c": 7.766}, "sites": [["Sr", "1a", 0, 0, 0], ["Al", "2d", "1/3", "2/3", 0.2815], ["Ge", "2d", "1/3", "2/3", 0.7194], ["O", "2d", "1/3", "2/3", 0.5006], ["O", "6g", -0.0007, 0.392, 0.1964]], "relaxed_in": "r²SCAN", "starting_structure": "a calculated one, made by putting other elements into a structure from the Materials Project or the Crystallography Open Database and relaxing it with the learned potential PET-OMat"}, "ground_state": {"method": "r²SCAN", "program": "dft", "energy_above_hull_meV_per_atom": 12, "magnetic_order": "none"}, "notes_on_the_results": {"notes": ["The holes are so heavy that they may hop rather than move in bands, which the calculation assumes.", "The bands are r²SCAN's, corrected by a fit to HSE06's own levels at 44 k-points. Near the edges the fit misses a point that is left out of it by about 1 meV, on average.", "The bands have a gap of 5.73 eV, against a gap of 4.56 eV in r²SCAN with spin–orbit coupling.", "Within 0.3 eV of their top, the valence bands have maxima at a point near k = (0.33, 0.33, 0.44) (2 valleys), at Γ (one valley, 0.14 eV lower) and at A (one valley, shared by 2 bands, 0.26 eV lower). Here k is in the reciprocal axes of the conventional cell. Valleys with a barrier of under 15 meV between them count as one.", "The values without an axis are for grains of all orientations side by side. It can conduct under 5% as well along c as it does at best, so the coefficient there is of little use.", "The highest power factor is sought among the dopings of 10¹⁷ to 10²¹ per cm³ that give the coefficient the carriers' own sign, and leave the Fermi level within 0.5 eV of the gap. At 600 and 900 K it is still rising at one of those limits."]}, "run_times": {"this_property": ["r²SCAN+SOC single point with band energies, 5 runs (13 atoms, 48 k-points): from 6 s (bands at 8 k-points) to 19 s (bands at 70 k-points) on 16 vCPUs (AMD EPYC), summing to 58 s.", "Gaussian-process model of a hybrid's correction to the bands, 3 runs: 1 to 2 s each on 4 vCPUs (AMD EPYC), summing to 4 s.", "HSE06+SOC single point with band energies, 2 runs (13 atoms, 24 k-points, light settings): 2.0 min (bands at 16 k-points) and 2.1 min (bands at 20 k-points) on 16 vCPUs (AMD EPYC).", "BoltzTraP2, band interpolation and Boltzmann transport (13 atoms, 11 bands, 110 irreducible k-points): 7 s on 4 vCPUs (AMD EPYC).", "BoltzTraP2, band interpolation and search for valleys (13 atoms, 11 bands, 110 irreducible k-points): 3 s on 4 vCPUs (AMD EPYC).", "Together these used 81 vCPU-minutes."]}}